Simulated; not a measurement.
{"formula": "Ti3SnN2", "space_group": "P6_3/mmc", "property": "Bader charges", "method": {"name": "r²SCAN, with Bader's analysis of the density", "program": "our DFT code", "known_error": "In our tests on over 100 crystals, our DFT code's and VASP's mean charges of an element differed by 0.01 e in the median, and by about 0.3 e at most, in perchlorates, where our DFT code's match a calculation with all the electrons."}, "notes": ["Sites are numbered by element in the order of the structure's list, and are given only where an element's atoms differ by 0.05 e or more.", "A Bader charge is not an oxidation state: in a salt it's usually smaller, and in an alloy it also counts how the atoms share the space.", "Our own script averages the atoms' charges, and gives any maximum of the density on a bond between two like atoms of a non-metal or metalloid to those atoms.", "Electrons between the atoms, as in an electride, count as an atom's unless the density has a maximum there.", "The values leave out spin–orbit coupling."], "structure": {"cell": {"a": 3.064, "c": 18.628}, "sites": [["Ti", "2a", 0, 0, 0], ["Ti", "4f", "1/3", "2/3", 0.1253], ["Sn", "2b", 0, 0, 0.25], ["N", "4f", "1/3", "2/3", 0.5658]], "relaxed_in": "r²SCAN", "starting_structure": "a calculated one, made by putting other elements into a structure from the Materials Project or the Crystallography Open Database and relaxing it with the learned potential PET-OMat"}, "values": {"mean_charges_e": {"Ti": 1.56, "Sn": -0.93, "N": -1.88}, "charges_of_unlike_sites_e": {"Ti1": 1.78, "Ti2": 1.45}, "mean_basin_volumes_Å3": {"Ti": 9.3, "Sn": 24.5, "N": 11.7}}, "ground_state": {"method": "r²SCAN", "program": "our DFT code", "energy_above_hull_meV_per_atom": 33, "magnetic_order": "none"}, "run_times": {"this_property": ["Our DFT code, r²SCAN single point with Bader charges (12 atoms, 768 k-points): 18 s on 4 vCPUs (AMD EPYC)."]}}